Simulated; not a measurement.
{"series": "Reductive elimination of H–X from MoO2HX, in the gas", "what_changes": "the ligand X", "about": "These values are gathered from the members' own records, and the series may have further members that aren't given here. A pair of members is compared in the methods that have both. The methods disagree on it if two put it in opposite orders, each by more than any stated margin, and it's otherwise too close to tell if one is within that margin. Signs are counted likewise. A percentage is null where the mean size is within the margin. Agreement between methods doesn't show that they're right.", "quantities": [{"quantity": "the reaction's enthalpy at 298 K, in kJ/mol", "methods_and_checks": ["Single points, in Gaussian bases, on PBE0-D3(BJ) structures, with shared vibrational and spin–orbit terms. CCSD(T) is in a triple-zeta basis, with MP2's correction to quadruple zeta. A member may never have been made. The check that follows covers only the members that are marked as within it. On 16 measured enthalpies of reductive elimination (of H2, CH4, SiH4 or a halogen, mostly from groups 13 and 14), ωB97M-V is off by a mean of 11 kJ/mol (3.7%), and passes the marks that were set beforehand."], "members": [{"member": "MoO2HF (X = F)", "note": "The DFT code warned of the saddle in ωB97M-V (changed spin), so that method's value is less sure. CCSD(T) is unsure for MoO2, whose T1 diagnostic is 0.040. Its own record has more doubts.", "ωB97M-V": 302.7, "PBE0-D3(BJ)": 297.3, "r²SCAN-D4": 320.7, "ωB97M(2)": 310.6, "CCSD(T)": 301.4}, {"member": "MoO2HCl (X = Cl)", "note": "In ωB97M-V, the saddle is a mixture of spins (⟨S²⟩ is 0.91, against 0.00 for a pure singlet), and its energy isn't corrected for that. CCSD(T) is unsure for MoO2, whose T1 diagnostic is 0.040. Its own record has more doubts.", "ωB97M-V": 300.0, "PBE0-D3(BJ)": 302.4, "r²SCAN-D4": 318.8, "ωB97M(2)": 314.9, "CCSD(T)": 309.0}, {"member": "MoO2HBr (X = Br)", "note": "In ωB97M-V, the saddle is a mixture of spins (⟨S²⟩ is 0.94, against 0.00 for a pure singlet), and its energy isn't corrected for that. CCSD(T) is unsure for MoO2, whose T1 diagnostic is 0.040.", "ωB97M-V": 303.1, "PBE0-D3(BJ)": 307.9, "r²SCAN-D4": 323.0, "ωB97M(2)": 323.4, "CCSD(T)": 316.9}, {"member": "MoO2HI (X = I)", "note": "In ωB97M-V, the saddle is a mixture of spins (⟨S²⟩ is 0.96, against 0.00 for a pure singlet), and its energy isn't corrected for that. CCSD(T) is unsure for MoO2, whose T1 diagnostic is 0.040. Its own record has more doubts.", "ωB97M-V": 295.6, "PBE0-D3(BJ)": 303.6, "r²SCAN-D4": 317.4, "ωB97M(2)": 320.9, "CCSD(T)": 314.0}], "agreement": {"margin": 4.0, "all methods": {"on_each_member's_sign": {"agree": 4, "disagree": 0}, "on_each_pair's_order": {"agree": 0, "disagree": 2, "too_close_to_tell": 4}}, "PBE0-D3(BJ) against ωB97M-V": {"on_each_member's_sign": {"agree": 4, "disagree": 0}, "on_each_pair's_order": {"agree": 1, "disagree": 1, "too_close_to_tell": 4}, "mean_difference": 2.45, "mean_absolute_difference_as_percent_of_the_mean_size": 1.7, "mean_absolute_difference_in_changes_between_members_as_percent_of_their_mean_size": 169.0}, "r²SCAN-D4 against ωB97M-V": {"on_each_member's_sign": {"agree": 4, "disagree": 0}, "on_each_pair's_order": {"agree": 1, "disagree": 0, "too_close_to_tell": 5}, "mean_difference": 19.6, "mean_absolute_difference_as_percent_of_the_mean_size": 6.5, "mean_absolute_difference_in_changes_between_members_as_percent_of_their_mean_size": 49.6}, "ωB97M(2) against ωB97M-V": {"on_each_member's_sign": {"agree": 4, "disagree": 0}, "on_each_pair's_order": {"agree": 0, "disagree": 2, "too_close_to_tell": 4}, "mean_difference": 17.1, "mean_absolute_difference_as_percent_of_the_mean_size": 5.7, "mean_absolute_difference_in_changes_between_members_as_percent_of_their_mean_size": 228.6}, "CCSD(T) against ωB97M-V": {"on_each_member's_sign": {"agree": 4, "disagree": 0}, "on_each_pair's_order": {"agree": 0, "disagree": 2, "too_close_to_tell": 4}, "mean_difference": 9.97, "mean_absolute_difference_as_percent_of_the_mean_size": 3.5, "mean_absolute_difference_in_changes_between_members_as_percent_of_their_mean_size": 253.6}}}, {"quantity": "the saddle point's enthalpy over the separate reactants at 298 K, in kJ/mol", "methods_and_checks": ["Single points, in Gaussian bases, on PBE0-D3(BJ) structures, with shared vibrational and spin–orbit terms. CCSD(T) is in a triple-zeta basis, with MP2's correction to quadruple zeta. A member may never have been made. The check that follows covers only the members that are marked as within it. A check on 9 measured activation energies (of β-hydride elimination from alkyls of B, Al and Ga, and of the decay of SiH4, Si2H6 and GeH4) missed its marks, as only 5 gave a saddle in PBE0. With ωB97M-V added for such saddles, 9 of the same cases give one, and ωB97M-V is off by a mean of 10 kJ/mol (6.3%), and most on Si2H6, whose saddle lies under its products. Its changes between like molecules are 83% off, and too few are clear for a verdict."], "members": [{"member": "MoO2HF (X = F)", "note": "PBE0-D3(BJ) gave no saddle here that could be followed down to both sides, so for this barrier the structures and vibrations of the saddle and the reactants are ωB97M-V's. The saddle is a singlet, and leads to products of that spin or to their complex. Reaching the triplet product needs a change of spin, and a saddle in that spin may lie lower. In enthalpy the saddle lies below the separate products, so parting those takes more than this barrier. The DFT code warned of the saddle in ωB97M-V (changed spin), so that method's value is less sure. The DFT code warned of the saddle in ωB97M(2) (changed spin), so that method's value is less sure. The DFT code warned of the saddle in r²SCAN-D4 (changed spin), so that method's value is less sure. CCSD(T) is unsure for the saddle, whose T1 diagnostic is 0.040. Its own record has more doubts.", "ωB97M-V": 279.6, "PBE0-D3(BJ)": 278.0, "r²SCAN-D4": 284.5, "ωB97M(2)": 281.4, "CCSD(T)": 272.4}, {"member": "MoO2HCl (X = Cl)", "note": "The saddle is a singlet, and leads to products of that spin or to their complex. Reaching the triplet product needs a change of spin, and a saddle in that spin may lie lower. In enthalpy the saddle lies below the separate products, so parting those takes more than this barrier. In ωB97M-V, the saddle is a mixture of spins (⟨S²⟩ is 0.91, against 0.00 for a pure singlet), and its energy isn't corrected for that. Its own record has more doubts.", "ωB97M-V": 254.9, "PBE0-D3(BJ)": 254.6, "r²SCAN-D4": 263.8, "ωB97M(2)": 271.8}, {"member": "MoO2HBr (X = Br)", "note": "The saddle is a singlet, and leads to products of that spin or to their complex. Reaching the triplet product needs a change of spin, and a saddle in that spin may lie lower. In enthalpy the saddle lies below the separate products, so parting those takes more than this barrier. In ωB97M-V, the saddle is a mixture of spins (⟨S²⟩ is 0.94, against 0.00 for a pure singlet), and its energy isn't corrected for that. Its own record has more doubts.", "ωB97M-V": 254.2, "PBE0-D3(BJ)": 255.8, "r²SCAN-D4": 266.1, "ωB97M(2)": 276.1}, {"member": "MoO2HI (X = I)", "note": "The saddle is a singlet, and leads to products of that spin or to their complex. Reaching the triplet product needs a change of spin, and a saddle in that spin may lie lower. In enthalpy the saddle lies below the separate products, so parting those takes more than this barrier. In ωB97M-V, the saddle is a mixture of spins (⟨S²⟩ is 0.96, against 0.00 for a pure singlet), and its energy isn't corrected for that. Its own record has more doubts.", "ωB97M-V": 242.6, "PBE0-D3(BJ)": 246.0, "r²SCAN-D4": 256.3, "ωB97M(2)": 269.6}], "agreement": {"margin": 4.0, "all methods": {"on_each_member's_sign": {"agree": 4, "disagree": 0}, "on_each_pair's_order": {"agree": 4, "disagree": 0, "too_close_to_tell": 2}}, "PBE0-D3(BJ) against ωB97M-V": {"on_each_member's_sign": {"agree": 4, "disagree": 0}, "on_each_pair's_order": {"agree": 5, "disagree": 0, "too_close_to_tell": 1}, "mean_difference": 0.775, "mean_absolute_difference_as_percent_of_the_mean_size": 0.7, "mean_absolute_difference_in_changes_between_members_as_percent_of_their_mean_size": 15.1}, "r²SCAN-D4 against ωB97M-V": {"on_each_member's_sign": {"agree": 4, "disagree": 0}, "on_each_pair's_order": {"agree": 5, "disagree": 0, "too_close_to_tell": 1}, "mean_difference": 9.85, "mean_absolute_difference_as_percent_of_the_mean_size": 3.8, "mean_absolute_difference_in_changes_between_members_as_percent_of_their_mean_size": 26.3}, "ωB97M(2) against ωB97M-V": {"on_each_member's_sign": {"agree": 4, "disagree": 0}, "on_each_pair's_order": {"agree": 4, "disagree": 0, "too_close_to_tell": 2}, "mean_difference": 16.9, "mean_absolute_difference_as_percent_of_the_mean_size": 6.6, "mean_absolute_difference_in_changes_between_members_as_percent_of_their_mean_size": 72.2}}}]}